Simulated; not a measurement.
{"formula": "LiTlGeF6", "space_group": "P312", "property": "refractive index and optical absorption", "method": {"name": "r²SCAN with spin–orbit coupling, by independent particles, with the shift that would give HSE06's gap without the coupling, and without excitons, local fields or phonons", "program": "dft", "known_error": "In our tests it missed 15 measured gaps of compounds of Tl, Pb or Bi by 0.4 eV on average, mostly too low, and eight refractive indices were 4% too high."}, "notes": ["Each transition is smeared by 0.1 eV, which limits how well an onset is placed.", "In our tests on five halides of Tl or Pb, HSE06's gap with the coupling was 0.4 to 1.0 eV narrower than the measured one.", "The remaining notes are on the crystal's structure and ground state.", "Without spin–orbit coupling, the gap in r²SCAN of a halide of Tl or Pb is typically about 10% too narrow.", "With spin–orbit coupling a gap in r²SCAN is usually too narrow, so it needn't be nearer the real one than the gap without."], "values": {"refractive_index_at_long_wavelengths": 1.53, "electronic_permittivity": 2.34, "refractive_index_at_589_nm": 1.55, "birefringence_at_long_wavelengths": 0.008, "birefringence_at_589_nm": 0.007, "abbe_number": 43, "onset_of_direct_absorption_at_1_per_μm_eV": 6.07, "onset_above_band_gap_eV": 0.1, "onset_of_direct_absorption_at_10_per_μm_eV": 6.17, "direct_absorption_at_589_nm_per_μm": 0, "efficiency_of_an_ideal_solar_cell_0.5_μm_thick_by_direct_absorption_percent": 0.0}, "structure": {"cell": {"a": 5.125, "c": 6.082}, "sites": [["Li", "1a", 0, 0, 0], ["Tl", "1d", "1/3", "2/3", 0.5], ["Ge", "1e", "2/3", "1/3", 0], ["F", "6l", 0.3654, 0.0576, 0.8302]], "relaxed_in": "r²SCAN", "starting_structure": "a calculated one from the Alexandria database"}, "ground_state": {"method": "r²SCAN", "program": "dft", "energy_above_hull_meV_per_atom": 17, "magnetic_order": "none"}, "notes_on_the_results": {"notes": ["Every transition is moved up by 0.75 eV, which without the coupling would make the least direct gap 6.44 eV, as in HSE06. The coupling narrows r²SCAN's least direct gap by 0.37 eV, to 5.32 eV, which the shift makes 6.07 eV. It narrows r²SCAN's band gap by 0.24 eV, and the same change turns the 6.22 eV in HSE06 into 5.98 eV.", "The polarisations' onsets lie close together: their spread, from where one reaches 1 per μm to where all do, is 0.04 eV.", "Up to 13 eV, the mean ε₂, smoothed by 0.1 eV, has peaks of 2.7 at 6.7 eV, 2.1 at 8.7 eV, 2.7 at 9.6 eV and 0.99 at 11.6 eV.", "Without the coupling, by the same functional and shift, absorption would reach 1 per μm at 6.44 eV, which is 0.22 eV above its band gap of 6.22 eV; the index at 589 nm would be 1.54; the Abbe number would be 46.0; a film's efficiency would be 0.0%."]}, "run_times": {"this_property": ["r²SCAN single point, 2 runs (9 atoms): 6 s (294 k-points) and 8 s (81 k-points) on 4 vCPUs (AMD EPYC).", "HSE06 single point with band energies (9 atoms, 48 k-points, bands at 3 k-points): 13 s on 16 vCPUs (AMD EPYC).", "r²SCAN+SOC single point with band energies (9 atoms, 81 k-points, with a search for the band edges over many further k-points): 14 s on 16 vCPUs (Intel Xeon).", "r²SCAN+SOC single point with independent-particle optics (9 atoms, 5×5×5 k-mesh, 25×25×25 k-mesh for the optics, 136 bands): 7.9 min on 16 vCPUs (AMD EPYC).", "r²SCAN single point with independent-particle optics (9 atoms, 5×5×5 k-mesh, 25×25×25 k-mesh for the optics, 68 bands): 88 s on 16 vCPUs (AMD EPYC).", "r²SCAN single point with independent-particle optics (9 atoms, 150 k-points, 75-point k-mesh for the optics, 68 bands, k·p interpolation between the k-points): 21 s on 4 vCPUs (AMD EPYC).", "Together these used 2.7 vCPU-hours."]}}